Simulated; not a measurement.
{"property": "adsorption energy", "adsorbate": "GaEt3", "adsorbate_name": "triethylgallium", "adsorbate_formula": "C6H15Ga", "surface": "bare wurtzite ZnO(10-10)", "series": ["Adsorption of compounds of Ga on bare wurtzite ZnO(10-10), changing the ligands", "Adsorption of the compounds MEt3 on bare wurtzite ZnO(10-10), changing the central atom M", "Adsorption of GaEt3 on bare oxides, changing the oxide", "Adsorption of GaEt3 on wurtzite ZnO(10-10), changing how the surface is ended"], "definition": "The energy of the slab with one adsorbate, less those of the relaxed clean slab and the free adsorbate, so that a negative one means binding. It has no zero-point, thermal or spin–orbit term.", "method": "Plane-wave PAW DFT, with a dipole correction and Gaussian smearing of 0.01 eV, extrapolated to none. r²SCAN+rVV10 relaxed the slabs at a cutoff of 570 eV with the Γ point. rev-vdW-DF2, RPBE-D3, HSE06-D3 and ωB97M-V are self-consistent single points on those structures, at 510 eV (570 for ωB97M-V). D3 is the dftd3 library's, with zero damping for RPBE and Becke–Johnson damping for HSE06. The free adsorbate is in a box, at Γ, relaxed from a conformer that the learned potential OrbMol chose. The DFT code's cutoffs are the middle of a smooth edge, and its single points have its search for lower electronic states. The slab's runs have no spin, and that with the adsorbate was tested for a magnetic state.", "slab": "The slab was cut from the bulk crystal, with 4 bilayers, of which the lowest 2 are held. Its back is bare and relaxed. Its cell has 64 Zn and 64 O, and one adsorbate on one side, which is 0.75 per nm².", "search": "The learned potential PET-MAD with D3 and another learned potential proposed poses from 240 starts and 48 further moves. DFT took a few steps in 10 trials, and went on to relax 4. The search was for the whole molecule, and didn't look for its reactions, whose products may lie much lower. Starts were put in contact, so a barrier may lie between the gas and a structure here.", "known_errors": "Against 25 measured energies of small molecules on bare MgO, TiO₂ and ZnO, r²SCAN+rVV10 passed our check. It missed them by 0.12 eV on average (20% of their mean), always binding too strongly, and changes between like cases by 0.08 eV (23%). The other methods' errors in the energies were 9% in rev-vdW-DF2, 17% in RPBE-D3, 24% in HSE06-D3 and 19% in ωB97M-V. None of those adsorbates had Ga, so this case counts as unchecked. In 76 adsorptions of molecules on silicon and, less often, its oxide and nitride, mostly weak ones, the mean differences from our values corrected to CCSD(T) were 8% (0.05 eV) for r²SCAN+rVV10, 10% for rev-vdW-DF2, 12% for ωB97M-V, 15% for RPBE-D3 and 17% for HSE06-D3. In 70 random cases, two searches that were at least as thorough as this one differed by over 0.05 eV in five (by up to 1.2 eV, or about 50%), and in a sixth only one of them found a minimum with the molecule whole. So a lower structure is missed in a few per cent or more. In 25 cases, 1.3 to 2 times the area moved the energy by 0.02 eV on average (1%), and 0.19 at most. In 27 cases on nine crystalline faces, a slab half as thick again moved it by 0.01 eV on average (1%) and 0.08 at most, but on rutile TiO₂(110) the thickness moved it by up to 0.3 eV (12%).", "adsorption_energy_eV": {"r²SCAN+rVV10": -2.19, "rev-vdW-DF2": -1.73, "RPBE-D3": -1.99, "HSE06-D3": -2.17, "ωB97M-V": -2.13}, "agreement": "The 5 functionals agree on the sign. They span 0.46 eV, or 21% of r²SCAN+rVV10's value.", "log10_of_the_desorption_rate_per_s": {"about": "Only an estimate, which takes the binding energy for the barrier. Its prefactor of 1e16 per second is assumed, and could be off by two or three powers of ten. Each 0.1 eV of error in the energy is about another, and r²SCAN+rVV10 mostly binds too strongly, so the true rate is probably higher, and may lie outside the range. A reaction may come first.", "150 °C": {"r²SCAN+rVV10": -10, "range_over_the_functionals": [-10, -5]}, "300 °C": {"r²SCAN+rVV10": -3, "range_over_the_functionals": [-3, 1]}}, "in_r²SCAN+rVV10": {"geometry": {"about": "A bond here is a distance within 0.4 Å of the sum of two covalent radii, or 0.3 Å with H.", "binding": "Its Ga is bonded to 1 O and 1 Zn of the surface; 1 of its C is bonded to 1 Zn of the surface.", "bonds_to_the_surface": {"adsorbate Ga (which had bonds to 3 C) to surface O (which had bonds to 3 Zn)": {"ang": [1.96], "bond_index_ICOBI": [0.57]}, "adsorbate Ga (which had bonds to 3 C) to surface Zn (which had bonds to 3 O)": {"ang": [2.6], "bond_index_ICOBI": [0.09]}, "adsorbate C (which had bonds to 1 C, 2 H and 1 Ga) to surface Zn (which had bonds to 3 O)": {"ang": [2.14], "bond_index_ICOBI": [0.23]}}, "height_of_its_lowest_Ga_over_the_outermost_O_ang": 1.99, "its_most_changed_bonds_free_and_adsorbed_ang": {"Ga–C": [[1.971, 2.262], [1.971, 1.979], [1.971, 1.97]], "C–H": [[1.092, 1.108], [1.092, 1.106], [1.092, 1.101], [1.097, 1.102]]}, "angles_free_and_adsorbed_deg": {"at its bonded Ga": [[119.9, 120.0, 120.0], [104.6, 110.2, 124.2]]}, "largest_move_in_the_slab_but_for_H_ang": {"Zn": 0.51}, "shortest_distance_to_its_periodic_images_ang": 4.07}, "parts_of_the_energy_eV": {"straining_the_slab": 0.62, "straining_the_adsorbate": 1.35, "between_its_periodic_images_without_the_slab": -0.02, "joining_the_two_in_those_shapes": -4.14}, "rVV10's_term_within_the_whole_eV": -0.65, "bader_charges_e": {"net_on_the_adsorbate's_atoms": 0.16, "at_its_closest_bonds_before_and_after": {"surface O (which had bonds to 3 Zn)": [-1.24, -1.31], "adsorbate Ga (which had bonds to 3 C)": [1.26, 1.4], "adsorbate C (which had bonds to 1 C, 2 H and 1 Ga)": [-0.36, -0.46], "surface Zn (which had bonds to 3 O)": [1.25, 1.2]}}, "dipole_of_the_free_adsorbate_debye": 0.01, "shift_of_the_vacuum_level_on_adsorption_eV": -0.52, "other_relaxed_structures": [{"binding": "Its Ga is bonded to 1 O of the surface; 1 of its C is bonded to 1 Zn of the surface.", "closest_bonds": ["adsorbate Ga (which had bonds to 3 C) to surface O (which had bonds to 3 Zn), 1.94 Å", "adsorbate C (which had bonds to 1 C, 2 H and 1 Ga) to surface Zn (which had bonds to 3 O), 2.08 Å"], "energy_from_the_same_zero_eV": -2.15}], "structure": {"about": "In Å, from the slab's nearest atom, with z along the outward normal.", "cell_ang": [[12.903, 0.0, 0.0], [0.0, 10.392, 0.0], [0.0, 0.0, 30.0]], "adsorbate": ["Ga -0.02 -0.29 1.94", "C 2.27 -2.53 2.15", "C 0.74 -2.41 2.04", "H 2.58 -2.98 3.10", "H 2.67 -3.22 1.39", "H 2.77 -1.56 2.09", "H 0.32 -2.21 3.03", "H 0.31 -3.41 1.84", "C 0.77 2.38 2.53", "C 1.35 0.96 2.60", "H 0.02 2.56 3.30", "H 1.52 3.17 2.60", "H 0.24 2.53 1.57", "H 2.24 0.86 1.98", "H 1.65 0.74 3.63", "C -2.54 -1.76 2.59", "C -1.87 -0.39 2.65", "H -2.37 -2.28 1.63", "H -2.14 -2.45 3.33", "H -3.62 -1.71 2.74", "H -1.85 -0.05 3.69", "H -2.47 0.33 2.09"], "nearest_atoms_of_the_slab": ["O 0.00 0.00 0.00", "Zn 0.05 3.47 -0.33", "Zn 0.10 -2.04 0.03", "Zn -3.16 -1.76 -0.33", "Zn 3.25 -1.79 -0.33", "O -3.20 0.08 -0.11", "O 3.24 0.05 -0.05", "O 3.25 -5.16 -0.05", "O 0.05 -5.10 -0.04", "O 1.65 -2.56 -1.04", "O -1.51 -2.54 -0.95", "Zn 1.67 -4.53 -0.91", "O 1.63 2.60 -1.00", "Zn 1.62 0.62 -0.89", "O -1.55 2.62 -0.99", "Zn -1.58 0.64 -0.92", "O 4.88 -2.57 -0.99", "Zn 4.87 -4.54 -0.86", "O -3.18 -5.15 -0.04", "Zn -1.58 -4.51 -0.87", "Zn 3.24 3.42 -0.40", "O -4.77 -2.57 -0.99", "Zn -4.83 0.66 -0.89", "Zn 4.86 0.65 -0.86"]}}, "orbital_levels_from_the_vacuum_eV": {"about": "A thin slab's edges differ from a thick crystal's, and may be those of either face. An empty level within 1.2 eV of the vacuum is left out.", "r²SCAN+rVV10": {"clean_slab_over_the_whole_zone": {"highest_filled": -5.9, "lowest_empty": -4.64}, "free_adsorbate": {"highest_filled": -5.84}, "with_the_adsorbate_on_the_mesh": {"highest_filled": -5.4, "lowest_empty": -4.1, "shares_of_those_on_the_adsorbate": [0.0, 0.02]}}, "HSE06": {"clean_slab_over_the_whole_zone": {"highest_filled": -6.7, "lowest_empty": -4.16}, "free_adsorbate": {"highest_filled": -6.43}, "with_the_adsorbate_on_the_mesh": {"highest_filled": -6.26, "lowest_empty": -3.67, "shares_of_those_on_the_adsorbate": [0.02, 0.02]}}}, "runs_below": "They are those on the slab with its adsorbate, and any that ran out of memory. The references' had like inputs, and are left out with their warnings. The first steps were stopped after six on purpose, which the DFT code can call a failure.", "run_times": ["relaxations with a learned potential, and not DFT (150 atoms): 52 s on one shared H100.", "search for poses with the learned potential PET-MAD-S 1.6.0 and D3 (150 atoms): 2,637 s on 16 vCPUs (AMD EPYC).", "r²SCAN+rVV10 first steps from several poses in the DFT code, 3 runs (150 atoms): 440 to 854 s each on 8 vCPUs (AMD EPYC, Intel Xeon).", "r²SCAN+rVV10 relaxation, 4 runs (150 atoms): 204 to 965 s each on 8 vCPUs (AMD EPYC, Intel Xeon).", "r²SCAN+rVV10 single point, 2 runs (150 atoms): 464 to 650 s each on 8 vCPUs (Intel Xeon).", "rev-vdW-DF2 and RPBE single points (150 atoms): 70 s on 8 vCPUs (AMD EPYC).", "HSE06 single point (150 atoms): 530 s on 8 vCPUs (AMD EPYC).", "run in the DFT code that needed more memory: 855 s on 8 vCPUs (Intel Xeon).", "ωB97M-V single point (150 atoms): 647 s on 16 vCPUs (AMD EPYC)."]}